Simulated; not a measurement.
{"formula": "Ba5In3", "space_group": "P4/ncc", "property": "relaxed structure and formation energy", "method": {"name": "r²SCAN", "program": "dft", "known_error": "On alloys and other crystals with few anions or none in our tests, it missed measured formation enthalpies by 0.05 eV per atom and volumes by 1.5% on average. Its competing phases and elements may have used any of our builds. Put on one zero, their energies agreed within 0.13 meV per atom in nine of ten, but about one magnetic run in fifty ended in another state."}, "notes": ["A learned potential took the relaxation's first steps, and DFT finished it. No distortion of lower symmetry was looked for, except any that an order of spins or orbitals brings, so the crystal may be unstable against one.", "The hull is built from a list of measured and predicted phases of these elements, in the same method. Most of those were relaxed by a learned potential and then loosely by DFT, which in a few left the potential's cell as it was.", "The states at the Fermi level are averaged over about 0.1 eV.", "A label such as Ba1 counts that element's sites, in the structure's order.", "The formation energy is relative to bcc Ba and tetragonal In."], "caution": "Some of these results are doubtful; see the notes after them.", "structure": {"origin_choice": 2, "cell": {"a": 9.12, "c": 17.706}, "sites": [["Ba", "4c", 0.25, 0.25, 0.2279], ["Ba", "16g", 0.0583, 0.5811, 0.1061], ["In", "4c", 0.25, 0.25, 0.0114], ["In", "8f", 0.1404, 0.8596, 0.25]], "relaxed_in": "r²SCAN", "before_relaxation": {"source": "a calculated one from the Alexandria database", "space_group": "P4/ncc", "origin_choice": 2, "cell": {"a": 9.059, "c": 17.866}, "sites": [["Ba", "4c", 0.25, 0.25, 0.2314], ["Ba", "16g", 0.0621, 0.5831, 0.1038], ["In", "4c", 0.25, 0.25, 0.0128], ["In", "8f", 0.137, 0.863, 0.25]]}}, "values": {"formation_energy_eV_per_atom": -0.454, "energy_above_hull_meV_per_atom": 20, "cohesive_energy_eV_per_atom": 2.63, "band_gap_eV": 0.0, "states_at_fermi_level_per_eV_per_atom": 0.85, "unenhanced_sommerfeld_coefficient_mJ_per_K2_per_mol_of_atoms": 2.0, "density_g_per_cm3": 4.65, "volume_Å3_per_atom": 46.02, "magnetic_order": "ferromagnetic", "kind_of_order_is_decided_in_this_method": true, "net_moment_μB_per_formula_unit": 0.7, "dimensions_of_bonding": 3, "is_polar": false, "nearest_neighbours_Å": {"In–In": 2.83, "Ba–In": 3.67}, "neighbours": {"Ba1": "5 In (4 at 3.72 and 1 at 3.83 Å) and 8 Ba (4 at 4.10 and 4 at 4.35 Å)", "Ba2": "5 In at 3.67 to 3.87 Å and 6 Ba at 4.10 to 4.66 Å", "In1": "9 Ba (4 at 3.82, 1 at 3.83 and 4 at 3.87 Å)", "In2": "1 In at 2.83 Å and 8 Ba (2 at 3.67, 4 at 3.72 and 2 at 3.79 Å)"}, "lowest_mixture_of_other_formulas": [{"formula": "Ba28In11", "space_group": "Imm2", "share_of_atoms": 0.574, "formation_energy_eV_per_atom": -0.395, "structure_is_by_analogy": true}, {"formula": "BaIn", "space_group": "Cmcm", "share_of_atoms": 0.426, "formation_energy_eV_per_atom": -0.579, "structure_is_from": "the Materials Project"}], "energy_above_that_mixture_meV_per_atom": 20}, "notes_on_the_results": {"notes": ["Another structure of this formula, one built by analogy in space group I4/mcm, lies 2 meV per atom above the crystal, which counts as a tie, and has nearly the same volume.", "DFT often gives a metal weak moments that the real one lacks, so this one's may not be real."]}, "run_times": {"relaxation_and_ground_state": ["The learned potential PET-MAD, first guess at the structure, which DFT may not use (32 atoms): 11 s on 4 vCPUs (AMD EPYC).", "r²SCAN single point (32 atoms, 8 k-points, spin-polarised): 72 s on 4 vCPUs (Intel Xeon).", "r²SCAN single point, 12 runs (light settings): from 18 s (32 atoms, 32 k-points) to 3.2 min (32 atoms, 32 k-points, spin-polarised) on 16 vCPUs, summing to 17 min.", "r²SCAN relaxation, 4 runs (32 atoms, spin-polarised): from 96 s (64 k-points, 2 steps) to 3.8 min (36 k-points, 6 steps) on 16 vCPUs (Intel Xeon), summing to 12 min.", "r²SCAN single point with band energies (32 atoms, 64 k-points, bands at 42 k-points, spin-polarised): 4.8 min on 16 vCPUs (Intel Xeon).", "Together these used 9.2 vCPU-hours."]}}